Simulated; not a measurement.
{"formula": "CsH5P2O6", "space_group": "C2/c", "property": "point defect", "of": {"defect": "H vacancy", "site": ["H", "8f", 0.1879, 0.4325, 0.404]}, "method": {"name": "r²SCAN supercell at one k-point, searched from several starting structures in PBEsol, corrected for its size, and set against HSE06's band edges", "program": "VASP 6.6.1, with our DFT code for the band edges and the permittivity, and pydefect 0.10.1 for the correction"}, "notes": ["The remaining notes are on the crystal's structure and ground state.", "The gap in r²SCAN is typically 20 to 30% too narrow, by our tests."], "caution": "Some of these results are doubtful; see the notes after them.", "values": {"host_band_gap_eV": 8.21, "stable_charges": [1, -1], "transition_levels": [{"charges": "+1/-1", "above_valence_band_eV": 1.91, "below_conduction_band_eV": 6.3}], "formation_energy_with_fermi_level_at_valence_band_top_eV": {"+1": 0.97, "0": 2.98, "-1": 4.78}, "formation_energy_with_fermi_level_in_mid_gap_eV": 0.68, "growth_for_these_energies": {"chemical_potentials_from_elements_at_0_K_eV": {"H": -0.04}, "in_equilibrium_with": ["the phases into which the crystal would decompose, in its place", "solid PH₃ from our own calculations", "solid P₁₅H (structure by analogy)"]}, "capture_of_a_carrier": {"charge_before": 0, "captures": "electron", "zero_phonon_line_eV": 6.41, "relaxation_energy_eV": 2.15, "mean_phonon_energy_meV": 99, "huang_rhys_factor": null, "classical_barrier_to_nonradiative_capture_eV": 2.11, "emission_peak_if_radiative_eV": 4.26, "emission_width_at_300_K_eV": 1.11}}, "structure": {"cell": {"a": 10.235, "b": 12.148, "c": 6.894, "beta": 119.06}, "sites": [["Cs", "4e", 0, 0.182, 0.25], ["H", "4e", 0, 0.9011, 0.25], ["H", "8f", 0.1396, 0.3449, 0.8696], ["H", "8f", 0.1879, 0.4325, 0.404], ["P", "8f", 0.2329, 0.4049, 0.0609], ["O", "8f", 0.1129, 0.0984, 0.9245], ["O", "8f", 0.1712, 0.4742, 0.518], ["O", "8f", 0.225, 0.3587, 0.2572]], "relaxed_in": "r²SCAN", "starting_structure": "a calculated one from the Materials Cloud three-dimensional crystals database, as copied in the data set Massive Atomic Diversity"}, "ground_state": {"method": "r²SCAN", "program": "our DFT code", "energy_above_hull_meV_per_atom": 19, "magnetic_order": "none"}, "notes_on_the_results": {"notes": ["By its imaginary polar vibration the perfect crystal would distort at 0 K, and these numbers are for the undistorted form.", "Charges from +1 to −1 were calculated, in a supercell of 112 atoms whose images lie 12.0 Å apart. There, at one mean-value k-point, away from Γ, VASP relaxed seven defect structures with PBEsol, and then, with r²SCAN, the best at each charge that the defect held. A relaxation stops, often at its first step in the second functional, once it is predicted to gain under 4 meV more in the first or 8 meV in the second, and that gain is counted. One that runs out of steps may have up to 50 meV left. The size correction (after Kumagai and Oba) uses a static permittivity taken as 5 to over 200 by axis. In our DFT code's perturbation theory with r²SCAN a polar vibration is imaginary, at 111i cm⁻¹, so the crystal has no static permittivity of its own, and that vibration is taken as real and very soft. Of three sites it is on the one that is lowest at a charge of −1, by 0.23 and 0.39 eV in PBEsol. Its other charges were started only there, and on another site its levels may differ.", "Aligned by the mean electrostatic potential, HSE06's valence-band top lies 0.82 eV below r²SCAN's, and its conduction-band bottom 0.26 eV above r²SCAN's, whose gap is 7.13 eV with the supercell's settings. Unless it is said below, a deep level stays put while those edges move, so its depth changes by that edge's shift.", "The level (+1/−1) takes more than one electron at once (negative U), and there the charge 0 lies 0.10 eV higher.", "At a charge of −1, its nearest O (at first 1.02 Å away) moves about 0.2 Å outwards. At a charge of +1, its nearest O (at first 1.02 Å away) moves about 0.6 Å inwards, and two O have formed a bond of 1.49 Å.", "By these energies the crystal can't form from H₂ and O₂ at 1000 K and 1 bar (−0.71 eV for H and −1.10 eV for O), so, of the growths that its competing phases allow, the one that needs the least of those gases is taken, whether or not it is the best. These energies put the crystal 19 meV per atom above its competing phases of other formulas, which is within the functional's error, so it is taken as level with them, which narrows the chemical potentials' range or fixes them.", "At a charge of 0 the defect can capture an electron from the conduction-band bottom, which frees 6.41 eV. The atoms then move, by 6.6 amu^½ Å in mass-weighted distance, and give 2.15 eV to phonons, so the emission peaks at 4.26 eV. Of that relaxation, 0.62 eV is the correction for the cell's size, mostly for the ions' polarisation beyond it. The motion and its forces are only those within the cell. By the forces that set off that motion, the phonons' mean energy is 99 meV, and so the Huang–Rhys factor is 22. That makes the band 1.09 eV wide at half its height in the cold, and 1.11 eV at 300 K. The two states' parabolas cross 2.1 eV up, which is the classical barrier to capture without light. Any error in HSE06's gap passes into these energies. This capture is at the level (0/−1), 1.81 eV above the valence-band top and 6.41 eV below the conduction-band bottom. That isn't among the levels above, since the state at a charge of 0 misses being stable by 0.10 eV where it comes nearest. In that state, with one unpaired electron and 59% of the atoms' spin on one O, its nearest O (at first 1.02 Å away) moves about 0.2 Å inwards. Stiff modes rule the phonons' mean energy, and far softer ones the atoms' motion, so that Huang–Rhys factor can't be trusted. In our tests in GaN, this method's emission peaks were 0.15 to 0.9 eV too low.", "With the Fermi level less than 3.43 eV below the conduction-band bottom its energy is below zero, so it would form until it had pushed the Fermi level back.", "HSE06 often makes so wide a gap too narrow, by a few tenths of an eV or, in the widest, by over 2 eV, so levels may lie further from one edge or both than is given, and one just inside the true gap may be missed. The edges' error also passes into the formation energies of charged states, and of those with a shallow or localised carrier."], "on_the_method": {"known_error": "This sort of defect wasn't checked systematically, but donors' levels deeper than 0.1 eV were 0.4 eV from measured ones on average, and anion vacancies' 0.6 eV; formation energies were 0.5 eV off for Schottky and Frenkel pairs, nearly all in halides, and a like calculation of neutral oxygen vacancies was 0.8 eV off."}}, "run_times": {"this_property": ["Our DFT code, r²SCAN single point (28 atoms, 36 k-points): 10 s on 4 vCPUs (Intel Xeon).", "Our DFT code, HSE06 single point with band energies (28 atoms, 18 k-points, bands at 1 k-point): 47 s on 16 vCPUs (Intel Xeon).", "Our DFT code, r²SCAN single point with band energies (28 atoms, 75 k-points, bands at 4 k-points): 6 s on 16 vCPUs (Intel Xeon).", "Our DFT code, r²SCAN DFPT Γ-point phonons, permittivity and Born charges with their ground state (28 atoms, 36 k-points, further k-points of its own for the field's response): 38 s on 16 vCPUs (AMD EPYC).", "pydefect, finite-size charge corrections, 8 runs: 2 to 8 s each on 4 vCPUs (AMD EPYC), summing to 44 s.", "Its runs, timed or not, include those on the perfect crystal, and any on an element, but not those behind its hull of competing phases."]}}